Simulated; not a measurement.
{"material": "amorphous Al₅₈Si₃₅Ba₇ oxide", "nominal_atomic_percent": {"Al": 21.97, "Ba": 2.65, "O": 62.12, "Si": 13.26}, "how_its_cells_were_made": "The learned potential PET-MAD-S 1.6 cooled 6 melts of about 100 atoms (starting temperature 3600 to 4300 K) at 79 to 94 K/ps, with its pressure corrected to DFT's, to 45% of their starting temperature, and then to 300 K in a few ps. VASP, in r²SCAN+rVV10 without spin, then relaxed each glass's atoms and volume at 0 K. Springs kept the hot anions from pairing. So fast a quench leaves more disorder than a real glass has, and the composition may really crystallise or unmix.", "cells": 6, "density": {"method": "The volume that VASP's r²SCAN+rVV10 gave after the learned potential's quench.", "known_error": "It was 4% from the measured density (root mean square) in 45 oxide glasses and dense films.", "g_per_cm3": 2.99}, "thermal_conductivity": {"method": "Calculated by the harmonic theory of Allen and Feldman, in r²SCAN+rVV10 without spin, by our plane-wave PAW DFT code. That relaxed each cell's atoms again at its volume, to 0.003 eV/Å, and found its force constants by perturbation theory, at 500 eV and Γ. They were interpolated to 4×4×4 wavevectors, with the long-ranged forces of the Born charges. A mode's diffusivity sums its couplings to the others by the heat flux, and we gave that sum's delta function a Gaussian's standard deviation of 1.5 meV, which is four spacings of the lower half of the modes. The modes have Bose–Einstein statistics, and the structure is frozen at every temperature. Anharmonicity, the long free paths of sound waves, any electrons' heat and a film's interfaces are left out.", "known_error": "It usually reads low, and it failed its check on films. For about 55 bulk oxide glasses at room temperature, it gave a median 0.8 of the measured value, and 0.65 to 1.1 for eight in ten. About a quarter of those were measured as diffusivities, which we multiplied by our own heat capacities. For 19 oxide and nitride films the median was 0.8 too, but that range was 0.5 to 1.6, and it predicted the changes between one laboratory's films no better than assuming none. In–Zn and In–Ga–Zn oxides read 0.45 to 0.75, and no oxide of Hf or Zr could be checked. Other temperatures are nearly unchecked, and the cold values can be much lower still, as Si₃N₄'s was at 100 K.", "numerical_tests": "In tests on three to fourteen oxide cells each, other k-points, a higher cutoff or HSE06 moved the value at 300 K by under 2%. Twice the atoms moved Al₂O₃'s by 2%, and SiO₂'s by −1 ± 8%. VASP's force constants, with our own sum, agreed within 3% in two cells.", "at_300_k_w_per_m_k": 0.963, "its_standard_error_over_the_cells": 0.03, "by_cell_at_300_k_w_per_m_k": {"1": 0.984, "2": 0.857, "3": 1.05, "4": 1.0, "5": 0.912, "6": 0.978}, "thermal_diffusivity_at_300_k_mm2_per_s": 0.474, "by_temperature_w_per_m_k": {"100 K": 0.424, "150 K": 0.628, "200 K": 0.776, "250 K": 0.884, "300 K": 0.963, "400 K": 1.07, "500 K": 1.13, "600 K": 1.17}}, "minimum_thermal_conductivity": {"method": "Cahill and Pohl's formula, for comparison, with the speeds of sound from Voigt's averages of VASP's r²SCAN+rVV10 elastic constants. For those a learned potential proposed how the ions follow a strain.", "known_error": "For about 75 oxides and nitrides, the value at 300 K was a median 1.0 times the measured one, and 0.7 to 1.6 for eight in ten. Such cells' Young's moduli average about a fifth under the measured ones, so the speeds are probably a tenth low.", "longitudinal_and_transverse_speeds_km_per_s": [6.27, 3.5], "at_300_k_w_per_m_k": 1.1, "at_high_temperature_w_per_m_k": 1.3}, "thermodynamics": {"method": "Our harmonic sums over the same r²SCAN+rVV10 modes of our DFT code, at constant volume.", "known_error": "They weren't checked against measurements. They leave out anharmonicity, expansion, the glass transition and the configurational entropy.", "heat_capacity_j_per_g_k": {"100 K": 0.235, "150 K": 0.376, "200 K": 0.498, "250 K": 0.599, "300 K": 0.681, "400 K": 0.799, "500 K": 0.876, "600 K": 0.926}, "vibrational_entropy_at_300_k_j_per_k_and_mole_of_atoms": 14.8, "zero_point_energy_mev_per_atom": 93.7}, "vibrations": {"method": "Our sums over the same harmonic r²SCAN+rVV10 modes and Allen–Feldman diffusivities of our DFT code, with the cells pooled. A participation ratio is 1 where all atoms share a mode's energy equally.", "known_error": "They weren't checked against measurements. In four cells of various glasses, VASP's wavenumbers agreed within about 5 cm⁻¹ (root mean square). So small a cell describes the lowest band poorly, and overstates a localised mode's participation ratio.", "columns": ["per cent of the modes", "their mean diffusivity in mm²/s", "per cent of the conductivity at 300 K", "their mean participation ratio at Γ", "per cent of the infrared intensity at Γ, by the Born charges of every cell"], "by_wavenumber_per_cm": {"0 to 100": [5.6, 0.67, 12.4, 0.16, 0.7], "100 to 200": [12.1, 0.646, 24.8, 0.47, 1.5], "200 to 300": [13.5, 0.573, 22.9, 0.48, 3.3], "300 to 400": [13.5, 0.481, 17.2, 0.48, 7.1], "400 to 500": [11.2, 0.364, 9.3, 0.46, 9.0], "500 to 600": [8.4, 0.309, 5.0, 0.37, 8.9], "600 to 700": [8.5, 0.288, 3.9, 0.34, 10.2], "700 to 800": [7.7, 0.236, 2.3, 0.27, 12.8], "800 to 900": [5.3, 0.176, 0.9, 0.14, 14.0], "900 to 1000": [5.8, 0.137, 0.6, 0.12, 12.0], "1000 to 1100": [5.0, 0.167, 0.5, 0.11, 12.7], "1100 to 1200": [3.0, 0.177, 0.2, 0.07, 6.7], "1200 to 1300": [0.4, 0.082, 0.0, 0.03, 1.2]}}, "dielectric_response": {"method": "Perturbation theory in r²SCAN+rVV10 by our DFT code, on a shifted 2×2×2 mesh, with the ions' part from the harmonic modes at Γ. One soft mode can dominate that part in a cell, so these are medians over every cell.", "known_error": "These weren't themselves checked against measurements. In 356 oxide cells both constants were a median 2% above those of a method in VASP, whose static constant erred by about 25% against measured oxides. That one was 1.6 to 1.8 times too high for five of nine films with much La or Zr, and only 0.4 to 0.6 of the four highest measured constants, those of Nb₂O₅, SrTa₂O₆, LaLuO₃ and a bismuth borate.", "electronic_dielectric_constant": 2.6, "static_dielectric_constant": 7.23, "mean_born_charges_e": {"Al": 2.71, "Ba": 2.64, "O": -1.75, "Si": 3.14}}, "run_times": ["r²SCAN+rVV10 relaxation, perturbation theory with a field and Allen–Feldman sums in our DFT code, 6 runs (98 to 101 atoms): 356 to 420 s each on 16 vCPUs (AMD EPYC)."]}